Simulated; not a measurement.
{"formula": "PbWO4", "space_group": "I4_1/a", "property": "an insulator's band gap by Slater's half-occupation idea, a semilocal stand-in for GW", "method": {"name": "the DFT-1/2 method, starting from the crystal as relaxed in r²SCAN", "program": "VASP 6.6.1; Quantum ESPRESSO 7.5 for the free atoms' tabulated potentials", "run_in": "PBEsol-1/2", "in_general": "Ferreira, Marques and Teles's method (2008) adds to PBEsol the change in an atom's potential on losing half an electron, cut off to give the widest gap. It is self-consistent, without spin–orbit coupling. Against Tran and Blaha's measured gaps (2017), ours average 0.3 eV too wide for 32 semiconductors (at worst 1.0), and too narrow for five wide-gap oxides (0.5), seven wide-gap halides (1.0), and copper(I) oxide and halides (0.9). Quantum ESPRESSO's atomic code gives that change in the potential, and VASP the levels. Our own scripts trim the change, add it to the PAW data, choose the shells and radii, and find the band edges.", "caveats": ["Its base functional and its rule for d shells were kept here partly because the alternatives overshot measured gaps further, and this crystal may have been among those compared."]}, "values": {"band_gap_in_PBEsol-1/2_in_eV": 4.75, "excess_of_the_least_direct_gap_over_the_band_gap_in_PBEsol-1/2_in_eV": 0.11}, "structure": {"origin_choice": 2, "cell": {"a": 5.482, "c": 12.029}, "sites": [["Pb", "4a", 0, 0.25, 0.125], ["W", "4b", 0, 0.25, 0.625], ["O", "16f", 0.1412, 0.0182, 0.7073]], "relaxed_in": "r²SCAN", "starting_structure": "a measured one from the Crystallography Open Database"}, "notes_on_the_results": {"notes": ["Band gap in PBEsol-1/2, by VASP, on the structure that r²SCAN gave: 4.75 eV, indirect, from a point near k = (0.33, 0.39, 0) to a point near k = (0.48, 0.06, 0.02). The least direct gap is 4.86 eV, at a point near k = (0.47, 0.02, 0). Here k is in the reciprocal axes of the conventional cell.", "In plain PBEsol, the valence top's projection on the atoms' orbitals is 68% O p and 29% Pb s. Half an electron was taken from each of O 2p and Pb 6s.", "The radii were scanned on a coarser k-mesh, where plain PBEsol gives a gap of 3.29 eV. With O 2p's potential cut off at 1.06, 1.24 and 1.46 Å, the gap is 4.55, 4.74 and 4.66 eV, against 3.45 without it, so 1.28 Å was taken, at the peak of a curve through those. With Pb 6s's potential cut off at 1.30, 1.52 and 1.78 Å, the gap is 4.66, 4.75 and 4.68 eV, against 4.19 without it, so 1.53 Å was taken, at the peak of a curve through those.", "With the correction, the projection is 67% O p and 31% Pb s at the valence top, and 70% W d, 14% Pb p and 11% O p at the conduction bottom.", "Band gap in r²SCAN itself, by our DFT code in the ground state: 3.67 eV, indirect, from a point near k = (0.34, 0.4, 0) to a point near k = (0.48, 0.02, 0)."]}, "run_times": {"this_calculation": ["VASP, PBEsol-1/2 ground state and band-edge search, with the coarser runs that choose the correction (12 atoms, 75 k-points): 8.8 min on 16 vCPUs (AMD EPYC)."]}}